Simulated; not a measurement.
{"formula": "YRh3Ge2", "space_group": "P6/mmm", "property": "electric field gradients and quadrupole couplings", "method": {"name": "r²SCAN", "program": "dft", "known_error": "In our tests on 74 crystals, 83 quadrupole couplings of various elements lay typically 10% from the measured ones, and within 25% four times in five, though small ones can be far off."}, "notes": ["The gradients are for atoms at rest. Vzz is the tensor's principal value of largest size. A coupling is the size of eQVzz/h, for the isotope's tabulated quadrupole moment Q (Stone, IAEA, INDC(NDS)-0833, 2021)."], "caution": "Some of these results are doubtful; see the notes after them.", "structure": {"cell": {"a": 5.56, "c": 3.76}, "sites": [["Y", "1a", 0, 0, 0], ["Rh", "3g", 0.5, 0, 0.5], ["Ge", "2c", "1/3", "2/3", 0]], "relaxed_in": "r²SCAN", "starting_structure": "a calculated one from the Open Quantum Materials Database"}, "values": {"sites": {"Y": {"Vzz_1e21_V_per_m2": 1.7, "asymmetry": 0.0}, "Rh": {"Vzz_1e21_V_per_m2": 4.06, "asymmetry": 0.51}, "Ge": {"Vzz_1e21_V_per_m2": -10.4, "asymmetry": 0.0, "Vzz_axis": "along c", "isotope": "73Ge", "quadrupole_coupling_size_MHz": 49.1, "highest_NQR_line_MHz": 8.18}}}, "ground_state": {"method": "r²SCAN", "program": "dft", "energy_above_hull_meV_per_atom": 25, "magnetic_order": "none"}, "notes_on_the_results": {"notes": ["By Löwdin's projections, Ge's p orbital along the axis of Vzz holds 1.02 electrons, and the two across it 0.93 each on average. These counts move charge from anions to cations, so they compare only between sites with like neighbours, and to about 0.03 electron. In our tests an imbalance of under 0.2 electron followed the gradient poorly.", "At Y and Rh, a coarser mesh of k-points may change the gradient by up to a quarter, or by 0.04 × 10²¹ V/m² where it is small.", "The remaining notes are on the crystal's structure and ground state.", "The crystal lies 25 meV per atom above another structure of this formula, one built by analogy with a form of YRh₃Si₂, in space group Imma."]}, "run_times": {"this_property": ["r²SCAN single point with electric field gradients (6 atoms, 4,950 k-points): 8 s on 16 vCPUs (AMD EPYC).", "r²SCAN single point with electric field gradients (6 atoms, 2,448 k-points): 20 s on 4 vCPUs (AMD EPYC).", "r²SCAN single point (6 atoms, 1,053 k-points): 14 s on 4 vCPUs (Intel Xeon).", "Together these used 4.4 vCPU-minutes."]}}